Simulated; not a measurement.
{"material": "amorphous SiO₂/largely crystalline HfO₂ with an oxide layer of 75% Ta and 25% Be", "family": "dipole layers between amorphous silica and largely crystalline hafnia", "design": {"dopant": "Ta", "codopant": "Be", "share": 25}, "added_cations_1e14_per_cm2": {"Be": 1.81, "Ta": 5.44}, "method": "Learned potentials made this structure. NEP89 quenched the two films, and PET-MAD relaxed them, and then, with every mass set to 25 u, melted the middle of the stack at 5000 K, held it at 3200 K for 4.5 ps, cooled it to 1400 K in 9 ps and then to 100 K, and relaxed it. r²SCAN at 500 eV (PAW, Γ point, dipole correction) then relaxed it for up to 12 steps, towards 0.12 eV/Å. Atoms tagged 0 stayed where the potentials put them, and those tagged 2 moved as one body. The undoped stacks' and crystalline oxides' values were calculated beforehand in the DFT code, with the same PAW files. A threshold shift is the vacuum step of a blank, which is the same stack with a layer of HfO₂, less this stack's.", "check_against_measurements": "This method missed its check: for six elements, differences between mean shifts were 0.32 V off, where 0.25 was allowed and predicting no change gives 0.44. That supports a large change's direction, and not its size. The other quantities are unchecked. No measured shift was compared for Be.", "limits": "There is no silicon channel, gate metal or fixed charge, and the layer was put at the interface by hand. The potentials have no explicit long-range electrostatics. PET-MAD's energies favour large dipoles more than r²SCAN's do, so it probably exaggerates differences between layers. The slab's free faces can set its gap. The melt's height is fixed by an assumed volume for each oxide, which the added thickness mostly repeats.", "note": "This is one small glass. Its step scatters from glass to glass by 0.6 to 1.2 V, depending on the layer, so only the mean of many is a prediction. A state's shares are as the DFT code divides it among the atoms, and another division would give other shares.", "zero_of_the_shifts": "The blank only adds HfO₂ to HfO₂, which should shift nothing, yet its vacuum step lies 0.26 ± 0.05 V from that of the stack with no layer, for an unknown cause. So the zero of these shifts is unsure by about that much, and those from the blank were mostly more negative than the measured ones. This layer's mean shift is negative from the blank and positive from the stack with no layer, so the calculation doesn't show which way it moves a threshold.", "threshold_shift_of_all_cells_V": {"mean": -0.051, "standard_error": 0.069, "cells": 128, "mean_from_the_stack_with_no_layer": 0.214}, "r2SCAN": {"vacuum_step_hafnia_less_silica_eV": -1.835, "slab_gap_eV": 4.183, "highest_filled_state_shares": {"Si": 0.01, "O": 0.95, "Hf": 0.04, "Ta": 0.01, "Be": 0.0}, "lowest_empty_state_shares": {"Si": 0.0, "O": 0.39, "Hf": 0.53, "Ta": 0.08, "Be": 0.0}, "threshold_shift_V": -0.247, "largest_force_left_eV_per_angstrom": 0.079, "dopants": {"Be": {"effective_coordination_number": 3.16, "oxygen_bond_angstrom": 1.577, "share_of_its_oxygens_on_Si": 0.57, "share_of_its_oxygens_on_Hf": 0.14}, "Ta": {"effective_coordination_number": 4.48, "oxygen_bond_angstrom": 1.903, "share_of_its_oxygens_on_Si": 0.24, "share_of_its_oxygens_on_Hf": 0.64}}, "Si_O_Si_bridges": 42, "oxygens_on_one_Si": 12, "O_O_bonds": 0}, "structure_from_the_learned_potentials": {"cell_angstrom": [10.5, 10.5, 29.0], "elements": "Si Si Si O O Si O Si O O O O O Si O Si O Si O O O Si O O Si O O O O O Si Si Si O Si Si O Si O O O O Si O Si O O O O O Si Si O O O Si Si O O O Si O O Si O O O O O O O O Hf O O O Hf O O O O O O O O O O O Hf Hf O O O O Hf O Hf Hf Hf Hf Hf O O O O Hf O Hf O Hf Hf O O O O Hf O O Hf O Hf Hf Hf O O Hf Hf O Hf Hf O O O O Hf O O O O O O O O O O O Ta Be O Ta O Be O O O Ta O Ta O Ta O O Ta O O O O O O", "tags": "1000001001111010101000100000111111001100000110100011111111101111011010001222122122122221111112211121212112121222112111222112211122122121112212211111111111111111111111111", "positions_angstrom": [[6.33, 8.61, 14.357], [4.351, 6.326, 8.781], [2.448, 8.462, 7.932], [2.838, 4.144, 6.092], [7.627, 9.33, 5.234], [5.653, 1.527, 7.681], [5.056, 0.819, 8.991], [7.677, 0.293, 5.928], [6.146, 0.677, 6.362], [8.43, 5.446, 12.218], [9.48, 7.979, 12.502], [3.938, 6.223, 10.332], [2.942, 10.206, 12.753], [7.079, 5.138, 6.034], [8.458, 10.278, 11.746], [1.261, 4.443, 6.342], [3.617, 7.568, 12.523], [0.442, 7.311, 6.282], [4.427, 9.393, 10.747], [1.574, 8.473, 6.548], [0.241, 3.421, 5.54], [9.214, 2.897, 5.857], [5.281, 5.398, 12.502], [8.537, 1.519, 5.198], [8.112, 7.9, 5.864], [5.745, 7.101, 8.622], [7.882, 7.853, 7.485], [10.353, 6.924, 7.733], [9.508, 4.21, 9.938], [8.413, 2.587, 12.219], [0.168, 7.472, 9.261], [8.131, 1.297, 11.256], [8.603, 6.831, 13.169], [0.63, 6.112, 10.035], [7.291, 6.694, 8.474], [4.309, 4.074, 6.77], [6.079, 3.312, 13.478], [9.672, 9.221, 11.459], [3.362, 9.729, 8.28], [4.557, 2.524, 7.083], [8.149, 4.062, 5.473], [8.451, 0.153, 7.346], [8.473, 1.536, 8.215], [9.621, 8.467, 9.999], [3.852, 10.466, 9.627], [7.405, 5.312, 7.626], [1.475, 8.41, 9.207], [3.285, 7.091, 7.846], [7.002, 2.208, 8.284], [9.685, 7.836, 5.43], [4.143, 9.09, 12.31], [8.294, 5.025, 10.619], [8.062, 6.444, 9.857], [5.434, 9.36, 13.226], [6.901, 4.222, 10.466], [2.726, 1.018, 13.785], [2.576, 3.47, 11.704], [8.859, 1.347, 9.78], [0.54, 9.97, 11.699], [4.376, 4.826, 8.205], [3.903, 6.05, 11.953], [7.177, 7.443, 13.617], [2.706, 4.977, 12.327], [0.569, 4.548, 9.549], [0.984, 4.418, 7.961], [2.635, 0.718, 10.321], [2.293, 2.271, 12.814], [9.368, 2.627, 7.455], [2.621, 2.906, 15.877], [7.318, 6.586, 5.3], [1.026, 5.926, 5.704], [5.529, 4.662, 5.845], [3.312, 10.407, 19.295], [3.84, 6.386, 21.98], [6.327, 1.139, 23.739], [3.84, 9.885, 21.982], [7.299, 4.762, 17.012], [6.369, 6.386, 21.782], [1.122, 6.382, 21.803], [8.509, 6.367, 17.47], [6.326, 4.637, 23.736], [3.528, 1.132, 23.8], [10.334, 3.238, 14.128], [8.767, 8.133, 23.802], [1.082, 4.632, 23.759], [6.327, 8.142, 23.732], [9.096, 2.879, 21.988], [4.087, 3.117, 11.154], [9.515, 9.977, 19.435], [4.246, 7.97, 17.135], [10.455, 8.041, 20.16], [1.333, 5.042, 15.873], [4.893, 4.851, 20.154], [6.369, 9.892, 21.778], [2.379, 6.383, 23.383], [7.724, 0.819, 20.042], [1.844, 6.67, 19.555], [10.176, 6.093, 16.213], [10.214, 1.13, 22.282], [8.448, 3.706, 14.043], [7.62, 9.884, 23.367], [5.801, 6.373, 17.82], [1.123, 9.884, 21.802], [7.94, 2.094, 15.093], [3.144, 6.243, 17.548], [2.378, 2.881, 23.382], [4.974, 0.665, 20.095], [10.211, 4.63, 22.285], [8.02, 8.31, 19.658], [7.62, 6.383, 23.369], [2.378, 9.883, 23.383], [9.096, 9.881, 21.986], [2.871, 8.358, 19.186], [5.339, 8.033, 20.197], [6.371, 2.882, 21.78], [1.186, 3.044, 19.624], [2.622, 8.95, 16.369], [9.92, 0.742, 16.115], [7.619, 2.88, 23.368], [3.527, 8.133, 23.799], [4.958, 4.635, 22.263], [0.544, 2.614, 15.83], [8.242, 2.742, 19.926], [1.124, 2.877, 21.8], [3.842, 2.884, 21.984], [9.173, 6.528, 19.4], [6.448, 9.782, 19.57], [0.567, 9.904, 18.135], [4.957, 8.137, 22.261], [4.959, 1.135, 22.262], [5.102, 9.461, 18.1], [1.083, 8.134, 23.76], [8.766, 4.63, 23.8], [3.339, 0.872, 17.503], [10.212, 8.133, 22.285], [9.925, 4.415, 20.145], [2.263, 1.392, 19.885], [10.473, 8.214, 15.859], [1.083, 1.134, 23.76], [8.769, 1.129, 23.801], [10.032, 1.462, 20.072], [9.097, 6.382, 21.99], [3.526, 4.634, 23.798], [7.626, 3.098, 18.134], [6.476, 1.441, 11.189], [4.749, 3.634, 17.005], [5.939, 6.234, 19.704], [1.85, 0.028, 11.391], [0.388, 6.413, 18.241], [3.204, 4.774, 16.298], [2.209, 4.742, 19.677], [5.577, 4.864, 14.048], [9.151, 4.259, 16.182], [7.412, 9.68, 14.996], [0.552, 2.907, 17.788], [4.387, 1.846, 16.379], [4.192, 5.272, 14.889], [5.888, 3.17, 11.661], [1.506, 3.593, 10.485], [0.906, 9.712, 16.293], [7.566, 5.261, 19.677], [6.858, 4.906, 15.09], [7.904, 0.571, 16.142], [8.179, 10.184, 17.893], [5.354, 8.068, 15.512], [1.552, 0.683, 14.888], [4.13, 1.225, 14.568], [6.096, 1.12, 16.67], [9.341, 6.088, 14.377]]}, "structure_after_r2SCAN": {"cell_angstrom": [10.5, 10.5, 29.0], "elements": "Si Si Si O O Si O Si O O O O O Si O Si O Si O O O Si O O Si O O O O O Si Si Si O Si Si O Si O O O O Si O Si O O O O O Si Si O O O Si Si O O O Si O O Si O O O O O O O O Hf O O O Hf O O O O O O O O O O O Hf Hf O O O O Hf O Hf Hf Hf Hf Hf O O O O Hf O Hf O Hf Hf O O O O Hf O O Hf O Hf Hf Hf O O Hf Hf O Hf Hf O O O O Hf O O O O O O O O O O O Ta Be O Ta O Be O O O Ta O Ta O Ta O O Ta O O O O O O", "tags": "1000001001111010101000100000111111001100000110100011111111101111011010001222122122122221111112211121212112121222112111222112211122122121112212211111111111111111111111111", "positions_angstrom": [[6.549, 8.6, 14.141], [4.351, 6.326, 8.781], [2.448, 8.462, 7.932], [2.838, 4.144, 6.092], [7.627, 9.33, 5.234], [5.653, 1.527, 7.681], [5.105, 0.782, 8.982], [7.677, 0.293, 5.928], [6.146, 0.677, 6.362], [8.562, 5.378, 12.123], [9.673, 7.936, 12.422], [3.938, 6.204, 10.324], [3.064, 10.089, 12.656], [7.079, 5.138, 6.034], [8.526, 10.246, 11.761], [1.261, 4.443, 6.342], [3.75, 7.489, 12.533], [0.442, 7.311, 6.282], [4.458, 9.281, 10.638], [1.574, 8.473, 6.548], [0.241, 3.421, 5.54], [9.214, 2.897, 5.857], [5.43, 5.349, 12.391], [8.537, 1.519, 5.198], [8.112, 7.9, 5.864], [5.745, 7.101, 8.622], [7.882, 7.853, 7.485], [10.353, 6.924, 7.733], [9.531, 4.156, 9.867], [8.413, 2.567, 12.151], [0.175, 7.458, 9.254], [8.141, 1.238, 11.234], [8.792, 6.769, 13.041], [0.608, 6.098, 10.044], [7.291, 6.694, 8.474], [4.309, 4.074, 6.77], [5.837, 3.189, 13.45], [9.751, 9.22, 11.416], [3.362, 9.729, 8.28], [4.557, 2.524, 7.083], [8.149, 4.062, 5.473], [8.451, 0.153, 7.346], [8.473, 1.536, 8.215], [9.629, 8.486, 9.953], [3.902, 10.436, 9.602], [7.405, 5.312, 7.626], [1.494, 8.381, 9.219], [3.285, 7.091, 7.846], [7.002, 2.208, 8.284], [9.685, 7.836, 5.43], [4.271, 8.989, 12.209], [8.317, 4.973, 10.536], [8.083, 6.427, 9.842], [5.635, 9.296, 12.995], [6.941, 4.16, 10.432], [2.965, 0.925, 13.65], [2.676, 3.428, 11.627], [8.87, 1.301, 9.767], [0.605, 9.994, 11.646], [4.376, 4.826, 8.205], [4.015, 5.983, 11.928], [7.369, 7.375, 13.477], [2.838, 4.898, 12.33], [0.588, 4.536, 9.541], [0.984, 4.418, 7.961], [2.72, 0.718, 10.315], [2.505, 2.186, 12.716], [9.368, 2.627, 7.455], [2.959, 2.838, 15.588], [7.318, 6.586, 5.3], [1.026, 5.926, 5.704], [5.529, 4.662, 5.845], [3.59, 10.296, 19.056], [4.129, 6.285, 21.681], [6.617, 1.039, 23.44], [4.13, 9.785, 21.683], [7.562, 4.65, 16.792], [6.659, 6.286, 21.483], [1.412, 6.281, 21.504], [8.779, 6.275, 17.23], [6.616, 4.537, 23.438], [3.817, 1.031, 23.501], [10.61, 3.199, 13.87], [9.056, 8.033, 23.504], [1.371, 4.532, 23.46], [6.616, 8.042, 23.433], [9.386, 2.778, 21.689], [4.148, 3.112, 10.968], [9.763, 9.868, 19.188], [4.455, 7.902, 16.88], [10.668, 7.981, 19.884], [1.574, 4.858, 15.735], [5.161, 4.803, 19.852], [6.658, 9.792, 21.479], [2.668, 6.282, 23.084], [7.988, 0.722, 19.784], [2.185, 6.507, 19.246], [10.449, 6.01, 16.02], [10.504, 1.03, 21.984], [8.755, 3.715, 13.86], [7.909, 9.783, 23.068], [6.05, 6.282, 17.529], [1.413, 9.783, 21.503], [8.162, 2.073, 14.878], [3.36, 6.176, 17.388], [2.668, 2.781, 23.083], [5.258, 0.568, 19.818], [10.501, 4.53, 21.986], [8.218, 8.145, 19.382], [7.909, 6.283, 23.07], [2.668, 9.782, 23.084], [9.386, 9.781, 21.687], [3.119, 8.261, 18.931], [5.584, 7.948, 19.906], [6.661, 2.781, 21.481], [1.453, 2.887, 19.341], [2.845, 8.891, 16.133], [10.149, 0.646, 15.858], [7.909, 2.78, 23.07], [3.816, 8.032, 23.5], [5.248, 4.535, 21.964], [0.871, 2.574, 15.566], [8.494, 2.631, 19.658], [1.413, 2.777, 21.502], [4.132, 2.784, 21.685], [9.442, 6.413, 19.157], [6.722, 9.693, 19.248], [0.811, 9.828, 17.898], [5.246, 8.036, 21.962], [5.249, 1.035, 21.964], [5.321, 9.377, 17.834], [1.372, 8.034, 23.461], [9.055, 4.53, 23.502], [3.616, 0.822, 17.285], [10.502, 8.033, 21.986], [10.198, 4.306, 19.857], [2.534, 1.268, 19.646], [10.717, 8.105, 15.644], [1.373, 1.034, 23.461], [9.059, 1.029, 23.502], [10.302, 1.354, 19.798], [9.386, 6.282, 21.692], [3.815, 4.534, 23.499], [7.92, 2.943, 17.847], [6.493, 1.358, 11.192], [5.039, 3.565, 16.786], [6.229, 6.172, 19.405], [1.937, -0.007, 11.35], [0.655, 6.31, 18.021], [3.485, 4.676, 16.161], [2.5, 4.56, 19.327], [5.719, 4.776, 13.93], [9.417, 4.179, 15.971], [7.644, 9.674, 14.734], [0.826, 2.707, 17.514], [4.677, 1.75, 16.15], [4.417, 5.351, 14.801], [5.9, 3.11, 11.627], [1.534, 3.595, 10.484], [1.114, 9.635, 16.064], [7.822, 5.115, 19.345], [7.085, 4.794, 14.869], [8.16, 0.541, 15.901], [8.424, 10.067, 17.651], [5.583, 8.079, 15.3], [1.781, 0.647, 14.743], [4.384, 0.997, 14.402], [6.362, 1.023, 16.511], [9.573, 5.991, 14.201]]}, "run_times": ["melt and quench of 2 cells with the learned potential PET-MAD, 64 runs (169 atoms): 2,091 to 5,476 s each on 4 vCPUs (AMD EPYC, Intel Xeon).", "r²SCAN relaxation, 128 runs (169 atoms): 141 to 1,250 s each on 16 vCPUs (AMD EPYC, Intel Xeon).", "HSE06 single point, 4 runs (169 atoms): 439 to 1,078 s each on 16 vCPUs (AMD EPYC, Intel Xeon)."]}